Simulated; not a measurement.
{"formula": "TiRhP", "space_group": "Pnma", "property": "relaxed structure and formation energy", "method": {"name": "r²SCAN", "program": "dft", "known_error": "On compounds other than oxides and halides in our tests, it missed measured formation enthalpies by 0.06 eV per atom and volumes by 1.6% on average. Its competing phases and elements may have used any of our builds. Put on one zero, their energies agreed within 0.13 meV per atom in nine of ten, but about one magnetic run in fifty ended in another state."}, "notes": ["A learned potential took the relaxation's first steps, and DFT finished it. No distortion of lower symmetry was looked for, except any that an order of spins or orbitals brings, so the crystal may be unstable against one.", "The hull is built from a list of measured and predicted phases of these elements, in the same method. Most of those were relaxed by a learned potential and then loosely by DFT, which in a few left the potential's cell as it was.", "In our tests the cohesive energies of 22 transition metals missed by 0.4 eV per atom on average, and a compound carries its elements' errors in proportion.", "The formation energy is relative to ω-Ti (lower in r²SCAN than its usual form), fcc Rh and black P (measured enthalpies usually start from red P or else from white P, which lies higher).", "Our list of phases has no other structure of this formula, so none was compared."], "caution": "Some of these results are doubtful; see the notes after them.", "structure": {"cell": {"a": 6.232, "b": 3.674, "c": 7.164}, "sites": [["Ti", "4c", 0.0287, 0.25, 0.1756], ["Rh", "4c", 0.1455, 0.25, 0.5645], ["P", "4c", 0.255, 0.25, 0.8762]], "relaxed_in": "r²SCAN", "before_relaxation": {"source": "a calculated one, made by putting other elements into a structure from the Materials Project or the Crystallography Open Database and relaxing it with the learned potential PET-OMat", "space_group": "Pnma", "cell": {"a": 6.229, "b": 3.725, "c": 7.167}, "sites": [["Ti", "4c", 0.0286, 0.25, 0.1754], ["Rh", "4c", 0.1491, 0.25, 0.5617], ["P", "4c", 0.2545, 0.25, 0.8759]]}}, "values": {"formation_energy_eV_per_atom": -1.251, "energy_above_hull_meV_per_atom": 0, "cohesive_energy_eV_per_atom": 5.75, "band_gap_eV": 0.0, "states_at_fermi_level_per_eV_per_atom": 0.14, "unenhanced_sommerfeld_coefficient_mJ_per_K2_per_mol_of_atoms": 0.33, "density_g_per_cm3": 7.36, "volume_Å3_per_atom": 13.67, "magnetic_order": "none", "dimensions_of_bonding": 3, "is_polar": false, "nearest_neighbours_Å": {"Rh–P": 2.33, "Ti–P": 2.57}, "neighbours": {"Ti": "5 P (1 at 2.57, 2 at 2.58 and 2 at 2.69 Å), 6 Rh at 2.83 to 2.94 Å and 4 Ti (2 at 3.14 and 2 at 3.29 Å)", "Rh": "4 P (1 at 2.33, 2 at 2.36 and 1 at 2.47 Å), 2 Rh at 2.74 Å and 6 Ti at 2.83 to 2.94 Å [RhP₄ tetrahedron, angles 97 to 118°]", "P": "4 Rh (1 at 2.33, 2 at 2.36 and 1 at 2.47 Å) and 5 Ti (1 at 2.57, 2 at 2.58 and 2 at 2.69 Å)"}, "lowest_mixture_of_other_formulas": [{"formula": "TiP", "space_group": "P6_3/mmc", "share_of_atoms": 0.485, "formation_energy_eV_per_atom": -1.314, "structure_is_from": "the Materials Project"}, {"formula": "Rh2P", "space_group": "Fm-3m", "share_of_atoms": 0.273, "formation_energy_eV_per_atom": -0.844, "structure_is_from": "the Materials Project"}, {"formula": "Ti3Rh5", "space_group": "Pbam", "share_of_atoms": 0.242, "formation_energy_eV_per_atom": -0.838, "structure_is_from": "the Materials Project"}], "energy_above_that_mixture_meV_per_atom": -180}, "notes_on_the_results": {"notes": ["The states at the Fermi level are averaged over about 0.1 eV. Its bands overlap so little that this average may be what gives it most of them, so they and the Sommerfeld coefficient are only rough.", "Through its 5 P, Ti shares edges with 6 Ti and 6 Rh, and corners with 8 Ti (Ti–P–Ti 136 to 139°) and 8 Rh. Through its 4 P, Rh shares edges with 6 Ti and 2 Rh, and corners with 8 Ti and 8 Rh (Rh–P–Rh 102 to 129°).", "The relaxed crystal is itself among the listed phases, one built by analogy with a form of TiRhAs.", "No lower state came from starting with parallel spins.", "It has no gap, as the valence and conduction bands overlap, by at least 0.17 eV.", "Its bands, in r²SCAN, touch or overlap only slightly, and that functional can close a real gap."]}, "run_times": {"relaxation_and_ground_state": ["r²SCAN single point, 5 runs (12 atoms): from 8 s (200 k-points, light settings) to 23 s (200 k-points, spin-polarised, light settings) on 4 vCPUs (AMD EPYC), summing to 80 s.", "r²SCAN relaxation (12 atoms, 108 k-points, 5 steps): 20 s on 4 vCPUs (AMD EPYC).", "r²SCAN relaxation (12 atoms, 240 k-points, 3 steps): 9 s on 16 vCPUs (AMD EPYC).", "r²SCAN single point with band energies, 2 runs (12 atoms, 280 k-points): 11 s (bands at 246 k-points) and 24 s (bands at 743 k-points) on 16 vCPUs (AMD EPYC).", "r²SCAN single point with band energies, 2 runs (12 atoms, 280 k-points): 14 s (bands at 17 k-points) and 14 s (bands at 10 k-points) on 4 vCPUs (AMD EPYC).", "Together these used 20 vCPU-minutes."]}}